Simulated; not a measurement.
{"formula": "Mg2Zr7", "space_group": "P-31m", "property": "orbital make-up of the electronic states", "method": {"name": "r²SCAN, with Löwdin's projections of the states", "program": "our DFT code", "known_error": "In our tests on 61 crystals, our DFT code and VASP agreed within 0.05 eV on a centre and 1 point on a share nine times in ten, but another choice of orbitals often changes a share by 10 to 60% of itself, and typically moves a centre by 0.1 eV, or by 0.3 for an early metal's d and 0.7 for a metal's p."}, "notes": ["Our DFT code projects the states on free atoms' orbitals, made orthogonal by Löwdin's method, and our own script averages over energy, so counts and shares are approximate.", "A shell's centre is the mean energy of the middle 80% of its filled states, over all its element's atoms, and its marks are the means around their 10% and 90% points. Its count includes its share of the bonds, so a formally empty shell has one too.", "Energies are from the Fermi level, and states are counted down to −17 eV. A shell may have gaps between its marks, so its centre is a mean and needn't be a level. Weight in a distant band can pull a mark far out, and the centre too.", "Densities of states are of both spins, and are converged to about 5%, except beside narrow peaks and in dips. Those at the Fermi level are averaged over about 0.1 eV, so beside a steep edge they take in its tail.", "The rest of the states lies in shells that aren't named, such as most elements' outer s, or in no orbital, as between the atoms. Most metals' empty p shells aren't projected on, so their neighbours' counts and shares take in part of that weight.", "The remaining notes are on the crystal's structure and ground state.", "r²SCAN can give a metal moments that are too large, or that the real one lacks, and can choose the wrong order."], "values": {"filled_shells": {"Zr 4d": {"electrons_per_atom": 3.2, "centre_eV": -1.34, "lower_mark_eV": -2.7, "upper_mark_eV": -0.3}}, "states_at_the_fermi_level_per_eV_per_atom": 0.88, "mean_states_per_eV_per_atom_in_ranges_from_the_fermi_level": {"−1.5 to 0 eV": 1.14, "−0.3 to 0 eV": 1.17, "0 to 0.3 eV": 0.97, "0 to 1.5 eV": 1.1}, "shares_at_the_fermi_level_percent": {"Zr 4d": 77, "the rest": 23}, "states_at_the_fermi_level_per_eV_per_atom_of_its_element": {"Zr 4d": 0.88}}, "structure": {"cell": {"a": 5.599, "c": 7.765}, "sites": [["Mg", "2c", "1/3", "2/3", 0], ["Zr", "1a", 0, 0, 0], ["Zr", "6k", 0.3334, 0, 0.3383]], "relaxed_in": "r²SCAN", "starting_structure": "a calculated one from the Alexandria database"}, "ground_state": {"method": "r²SCAN", "program": "our DFT code", "energy_above_hull_meV_per_atom": 109, "magnetic_order": "antiferromagnetic"}, "notes_on_the_results": {"notes": ["Within 1.5 eV of the Fermi level the density of states, per eV and atom and averaged over about 0.1 eV, is highest (1.48) at +0.75 eV. Within 1.5 eV of the Fermi level it is lowest (0.88) at the Fermi level."]}, "run_times": {"this_property": ["Our DFT code, r²SCAN single point with density of states (18 atoms, 192 k-points, 980-point k-mesh for the density of states, spin-polarised): 89 s on 16 vCPUs (Intel Xeon)."]}}